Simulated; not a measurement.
{"subject": "A step of wet etching: the Ga–O bond of Ga(OH)₂(H₂O)–OGa(OH)₂(H₂O), attacked in water by Cl⁻, with 3 further water molecules", "context": "The cluster is a free molecule that stands for one site of Ga₂O₃, with no lattice to hold it. A metal starts with at most four neighbours here, fewer than it has in many solids, and so may react far more easily than its film. Its levels include its uptake of water, which is taken to be fast, so they aren't like for like with a nonmetal's. It can take up only the case's own few waters, which it shares with any second metal, so it may still have too few. The etchant is met in chloride baths. Clusters and etchants are crossed systematically, so this needn't be a workable etch, and one step's rate isn't a film's etch rate.", "cluster_smiles": "[OH][Ga]([OH])(<-[OH2])[O:2][Ga:1]([OH])([OH])<-[OH2]", "etchant_smiles": "[Cl-:3]", "numbered_atoms": "1 is the centre, 2 leaves it, and 3 or an atom like it attacks. Protons on N, O, S and halogens are free to move, so the names are of the starting forms.", "total_charge": -1, "method": {"search": "A learned potential (OrbMol-v2), with a correction for the solvent that we fitted to DFT, searched at random for the complexes, intermediates and saddles, with protons passing directly or by way of the other molecules. It kept only paths on which the named etchant breaks the named bond, though a water may bind the centre too, and which leave the cluster's other bonds whole. So an attack by another of the molecules, on another bond or on a capping group may be faster. It also left out structures with a further bridge to a metal, which can be much lower. Most of that search ran on a quicker network that we taught to copy the potential, which then refined the lowest. A second search tried more of the waters on each metal, and other ways of sharing them and their protons, at the minima and saddles of the likelier paths, and a third did so again at those that then seemed to decide the barrier. DFT converged those that seemed clearly lower, and ωB97M-V chose among them. B3LYP-D4 binds each of a metal's ligands about 10 kJ/mol more weakly than ωB97M-V. That, and its liking for H₃O⁺, were then allowed for in choosing those forms, the paths and the side wells. All structures are closed shells, so no path by way of radicals, or of the solid's own electrons and holes, was searched.", "structures_and_vibrations": "B3LYP-D4 in PySCF, in a C-PCM continuum of water with SMD's radii (but at least 2 Å for metals), then converged the lowest candidates, followed each saddle downhill to both its ends by relaxations in short steps, and gave the vibrations, by differences of its forces. Its basis is def2-SVP on H to F, and def2-TZVP on heavier atoms without the main groups' f functions, with diffuse functions on N, chalcogens and halogens. Every structure, vibration and energy here is from DFT or beyond. ", "energies": "Final energies are single points by PySCF, in the def2-TZVPD basis with density fitting, in SMD's continuum of water at 25 °C, with SMD18's radii for Br and I and at least 2 Å for each metal. Elements past Kr have def2's scalar-relativistic core potentials, and there is no other relativity, no spin–orbit coupling and no counterpoise correction. The second continuum is C-PCM, with 1.2 times the van der Waals radii (1.32 Å for H, and at least 2.4 Å for metals) and no surface tensions. The values in a vacuum are on the same structures. There most ions with two or more negative charges don't bind their last electrons, which only the basis holds in. CCSD(T) is a composite estimate of its basis limit in a vacuum, with ωB97M-V's solvation energy added: Hartree–Fock in quadruple zeta, MP2's correlation extrapolated from triple and quadruple zeta (both by PySCF), and Psi4's DLPNO-CCSD(T) less its local MP2 in triple zeta, with its normal cut-offs, but for a tight one on pairs and looser ones on triples. The bases are jun-cc-pV(n+d)Z for H, B to F and Al to Cl, cc-pwCVnZ for the d block, and aug-cc-pwCVnZ less its highest diffuse shell for the heavier p block, with core potentials from Cu on. The d block's outer cores and the heavier p block's d shells are correlated, and other cores are frozen. On 14 small reactions of ours, the local approximation was 0.014 eV (0.6% of their mean size) from canonical CCSD(T) on average, and at most 0.04 eV (3%), and bound every complex a little too weakly.", "charges_and_bond_orders": "Charges, Wiberg's bond orders (both in intrinsic atomic orbitals) and frontier levels are ωB97M-V's in SMD. Atoms are numbered by their lines in that point's own structure, and angles are in degrees.", "free_energies": "A free energy adds to each method's energy the zero-point and thermal terms of a rigid rotor and harmonic oscillator, with Grimme's free-rotor entropy for soft modes, at 1 mol/L. Each state is the lowest arrangement that was found for it, with no symmetry number or entropy of conformers, so values are for one bond. Changes of conformer and of hydrogen bonds, the moves of protons away from an intermediate's centre or within the reactants' and products' complexes, and a metal's uptake of water are all taken to be fast.", "barriers_and_rates": "The barrier is the largest rise in free energy along the path, from the separate reactants, their complex, or any intermediate that is reached before that rise's top. B3LYP-D4, with estimated thermal terms, judges which minima off the path are so reached. But where such a minimum seemed deep enough to raise the barrier, and its way in lay within about 30 kJ/mol of that top, ωB97M-V at 25 °C settles it for all methods. Every method's barrier is along the path that is lowest by ωB97M-V, which needn't be its own lowest. Rates are Eyring's, with no tunnelling or recrossing. The continuum is that of pure water at 25 °C at every temperature, which is a rough stand-in for a hot or concentrated bath, and its own entropy is counted in the energy. Bringing molecules together costs a gas's entropy here, so a barrier from the separate reactants probably grows too fast with temperature, by roughly 15 kJ/mol in 100 K, and these rates give no reliable activation energy."}, "known_errors": "These calculations missed their check against measurements, in every method. On 31 measured rates of molecules in water, ωB97M-V's barriers are 13 kJ/mol (17%) off on average, which is over a hundredfold in rate. It orders 49 of 53 clearly different pairs of molecules' rates rightly, but its differences are about as far off as the measured ones are large. Against 19 etch rates of Si, Ge and their compounds, each taken as one site's barrier, it's 27 kJ/mol (30%) off, and orders only 16 of 21 clear pairs rightly, so it doesn't predict selectivities. Its 22 activation energies are 30 kJ/mol (51%) too low on average. No molecule tested an oxidation, fluoride's attack on Si, or any bond of Si or Ge but Si–O, and nothing tested HfO₂, ZrO₂, a low-k film or any III–V compound but AlN. For metals, ωB97M-V's barriers are 15 kJ/mol (29%) too low on average for eight exchanges on dissolved Al and Ga. Against nine etch rates of metals' oxides they are 44 (54%) too low, and order only 8 of 14 clear pairs rightly. In our own tests, three new searches in place of the one, with an earlier and less thorough way of following them up, moved 102 barriers by 4 kJ/mol (6%) on average, 13 of them by over 10, and by at most 26. Converging and vibrating the structures again in a triple-zeta basis on every atom moved 21 smaller cases' barriers by 1.2 kJ/mol (1.4%) on average, and by at most 4. The forces leave out the grid's response. Adding it, on a finer grid, moved 34 structures' free energies by 0.3 kJ/mol on average (0.4% of a typical barrier), and by at most 3.", "separate_reactants": {"about": "The zero of every level is the cluster alone at 1 mol/L, and the etchant together with its waters at 1 mol/L, each in the continuum. The cluster's form has OH(Ga) and OH(Ga)(Ga) in place of the named form's O(Ga)(Ga) and OH₂(Ga), since none was found that is clearly lower by ωB97M-V. Its metal has taken up no more water there, so the other levels include any that it then binds. The etchant's waters are arranged as in a further search, for forms with fewer hydrogen bonds, whose softer vibrations lower the free energy. ", "cluster": {"centre": "Ga6", "centre's_charge": 1.41, "centre's_neighbours": [{"atoms": "Ga6–O5", "group": "OH(Ga), which leaves", "length_ang": 1.939, "bond_order": 0.45, "charge": -0.82, "hydrogen_bonds_accepted": 0}, {"atoms": "Ga6–O7", "group": "OH", "length_ang": 1.832, "bond_order": 0.71, "charge": -0.93, "hydrogen_bonds_accepted": 0, "angle_from_the_leaving_atom": 109}, {"atoms": "Ga6–O8", "group": "OH", "length_ang": 1.834, "bond_order": 0.71, "charge": -0.94, "hydrogen_bonds_accepted": 0, "angle_from_the_leaving_atom": 111}, {"atoms": "Ga6–O9", "group": "OH", "length_ang": 1.877, "bond_order": 0.58, "charge": -0.85, "hydrogen_bonds_accepted": 1, "angle_from_the_leaving_atom": 97}], "highest_filled_eV": -10.924, "lowest_empty_eV": 0.273}, "etchant_with_its_waters": {"molecules": "Cl⁻ + 3 H₂O", "highest_filled_eV": -9.739, "imaginary_modes_counted_as_real_per_cm": ["16i"]}}, "mechanism": "binding first: the metal takes a new group, beside its waters or in place of one, and the bond breaks afterwards", "lowest_path_found": [{"point": "the reactants' complex", "molecules": "Ga₂H₈O₇ + Cl⁻ + 3 H₂O", "free_energy_at_25_C_kJ_per_mol": {"ωB97M-V": 4.7, "PBE0-D3(BJ)": -4.3, "r²SCAN-D4": -8.6, "LC-ωPBE-D3(BJ)": 6.5, "ωB97M-V in C-PCM": -11.9}, "energy_without_thermal_terms_by_ωB97M-V_kJ_per_mol": -82.5, "centre": "Ga6", "centre's_charge": 1.38, "centre's_neighbours": [{"atoms": "Ga6–O5", "group": "OH(Ga), which leaves", "length_ang": 1.892, "bond_order": 0.51, "charge": -0.84, "hydrogen_bonds_accepted": 0}, {"atoms": "Ga6–O7", "group": "OH", "length_ang": 1.828, "bond_order": 0.72, "charge": -0.93, "hydrogen_bonds_accepted": 0, "angle_from_the_leaving_atom": 106}, {"atoms": "Ga6–O8", "group": "OH", "length_ang": 1.827, "bond_order": 0.73, "charge": -0.94, "hydrogen_bonds_accepted": 0, "angle_from_the_leaving_atom": 111}, {"atoms": "Ga6–O9", "group": "OH₂", "length_ang": 1.937, "bond_order": 0.45, "charge": -0.74, "hydrogen_bonds_accepted": 0, "angle_from_the_leaving_atom": 105}]}, {"point": "saddle 1", "what": "Between the two ends of its descents, Ga6–Cl10 forms and H26 moves from O1 to O8.", "unstable_mode_per_cm": "144i", "that_mode_mostly_changes": ["O8–H26", "O1–H26"], "free_energy_at_25_C_kJ_per_mol": {"ωB97M-V": 13.7, "PBE0-D3(BJ)": 9.1, "r²SCAN-D4": -0.8, "LC-ωPBE-D3(BJ)": 19.6, "ωB97M-V in C-PCM": -1.9}, "energy_without_thermal_terms_by_ωB97M-V_kJ_per_mol": -74.5, "centre": "Ga6", "centre's_charge": 1.25, "centre's_neighbours": [{"atoms": "Ga6–O5", "group": "OH(Ga), which leaves", "length_ang": 1.95, "bond_order": 0.44, "charge": -0.82, "hydrogen_bonds_accepted": 0}, {"atoms": "Ga6–O7", "group": "OH", "length_ang": 1.849, "bond_order": 0.69, "charge": -0.94, "hydrogen_bonds_accepted": 0, "angle_from_the_leaving_atom": 116}, {"atoms": "Ga6–O8", "group": "OH", "length_ang": 1.939, "bond_order": 0.49, "charge": -0.84, "hydrogen_bonds_accepted": 1, "angle_from_the_leaving_atom": 90}, {"atoms": "Ga6–O9", "group": "OH", "length_ang": 1.863, "bond_order": 0.63, "charge": -0.9, "hydrogen_bonds_accepted": 1, "angle_from_the_leaving_atom": 117}, {"atoms": "Ga6–Cl10", "group": "Cl", "length_ang": 2.692, "bond_order": 0.38, "charge": -0.65, "hydrogen_bonds_accepted": 1, "angle_from_the_leaving_atom": 80}], "other_changing_bonds": [{"atoms": "O1–H26", "length_ang": 1.116, "bond_order": 0.51}, {"atoms": "O8–H26", "length_ang": 1.327, "bond_order": 0.32}]}, {"point": "intermediate 1", "what": "an intermediate with the bond whole, and a new group other than water on the metal", "molecules": "Ga₂H₆O₆Cl⁻ + 4 H₂O", "free_energy_at_25_C_kJ_per_mol": {"ωB97M-V": -1.4, "PBE0-D3(BJ)": -7.5, "r²SCAN-D4": -12.1, "LC-ωPBE-D3(BJ)": 2.7, "ωB97M-V in C-PCM": -18.6}, "energy_without_thermal_terms_by_ωB97M-V_kJ_per_mol": -98.2, "centre": "Ga6", "centre's_charge": 1.21, "centre's_neighbours": [{"atoms": "Ga6–O5", "group": "OH(Ga), which leaves", "length_ang": 1.897, "bond_order": 0.51, "charge": -0.84, "hydrogen_bonds_accepted": 0}, {"atoms": "Ga6–O7", "group": "OH", "length_ang": 1.866, "bond_order": 0.6, "charge": -0.86, "hydrogen_bonds_accepted": 2, "angle_from_the_leaving_atom": 104}, {"atoms": "Ga6–O8", "group": "OH", "length_ang": 1.837, "bond_order": 0.7, "charge": -0.94, "hydrogen_bonds_accepted": 0, "angle_from_the_leaving_atom": 107}, {"atoms": "Ga6–Cl10", "group": "Cl", "length_ang": 2.218, "bond_order": 0.83, "charge": -0.44, "hydrogen_bonds_accepted": 0, "angle_from_the_leaving_atom": 109}]}, {"point": "saddle 2", "what": "Between the two ends of its descents, Ga6–O5 breaks.", "unstable_mode_per_cm": "90i", "that_mode_mostly_changes": ["O5–Ga6"], "free_energy_at_25_C_kJ_per_mol": {"ωB97M-V": 24.1, "PBE0-D3(BJ)": 20.7, "r²SCAN-D4": 11.3, "LC-ωPBE-D3(BJ)": 31.9, "ωB97M-V in C-PCM": 0.6}, "energy_without_thermal_terms_by_ωB97M-V_kJ_per_mol": -73.2, "centre": "Ga6", "centre's_charge": 1.18, "centre's_neighbours": [{"atoms": "Ga6–O5", "group": "OH(Ga), which leaves", "length_ang": 2.646, "bond_order": 0.14, "charge": -0.88, "hydrogen_bonds_accepted": 0}, {"atoms": "Ga6–O7", "group": "OH", "length_ang": 1.878, "bond_order": 0.58, "charge": -0.87, "hydrogen_bonds_accepted": 1, "angle_from_the_leaving_atom": 81}, {"atoms": "Ga6–O8", "group": "OH", "length_ang": 1.879, "bond_order": 0.58, "charge": -0.86, "hydrogen_bonds_accepted": 2, "angle_from_the_leaving_atom": 81}, {"atoms": "Ga6–O9", "group": "OH", "length_ang": 1.847, "bond_order": 0.68, "charge": -0.95, "hydrogen_bonds_accepted": 0, "angle_from_the_leaving_atom": 75}, {"atoms": "Ga6–Cl10", "group": "Cl", "length_ang": 2.297, "bond_order": 0.72, "charge": -0.51, "hydrogen_bonds_accepted": 0, "angle_from_the_leaving_atom": 176}]}, {"point": "the products' complex", "molecules": "GaH₅O₄ + GaH₃O₃Cl⁻ + 3 H₂O", "free_energy_at_25_C_kJ_per_mol": {"ωB97M-V": 15.2, "PBE0-D3(BJ)": 5.7, "r²SCAN-D4": -0.1, "LC-ωPBE-D3(BJ)": 19.2, "ωB97M-V in C-PCM": -1.0}, "energy_without_thermal_terms_by_ωB97M-V_kJ_per_mol": -83.0, "centre": "Ga6", "centre's_charge": 1.2, "centre's_neighbours": [{"atoms": "Ga6–O5", "group": "OH(Ga), which leaves", "length_ang": 3.646, "bond_order": 0, "charge": -0.91, "hydrogen_bonds_accepted": 1}, {"atoms": "Ga6–O7", "group": "OH", "length_ang": 1.878, "bond_order": 0.58, "charge": -0.88, "hydrogen_bonds_accepted": 1}, {"atoms": "Ga6–O8", "group": "OH", "length_ang": 1.872, "bond_order": 0.59, "charge": -0.86, "hydrogen_bonds_accepted": 2}, {"atoms": "Ga6–O9", "group": "OH", "length_ang": 1.839, "bond_order": 0.7, "charge": -0.97, "hydrogen_bonds_accepted": 0}, {"atoms": "Ga6–Cl10", "group": "Cl", "length_ang": 2.236, "bond_order": 0.8, "charge": -0.46, "hydrogen_bonds_accepted": 0}]}], "barrier": {"at_25_C_kJ_per_mol": {"ωB97M-V": 25.4, "PBE0-D3(BJ)": 28.2, "r²SCAN-D4": 23.4, "LC-ωPBE-D3(BJ)": 31.9, "ωB97M-V in C-PCM": 19.2}, "range_over_the_methods_kJ_per_mol": 12.7, "that_range_as_percent_of_ωB97M-V's_barrier": 50, "by_ωB97M-V_it_runs": "from intermediate 1 to saddle 2", "its_parts_by_ωB97M-V_kJ_per_mol": {"energy_in_a_vacuum": 35.6, "the_continuum": -10.6, "zero_point_energy": -2.1, "thermal_enthalpy": -2.2, "minus_T_times_entropy": 4.7}, "the_same_rise_by_the_structures'_B3LYP-D4_kJ_per_mol": 30.5}, "rates": [{"celsius": 25, "barrier_by_ωB97M-V_kJ_per_mol": 25.4, "log10_of_the_rate_per_second_with_1_mol_per_L_of_etchant": {"ωB97M-V": 8.3, "PBE0-D3(BJ)": 7.9, "r²SCAN-D4": 8.7, "LC-ωPBE-D3(BJ)": 7.2, "ωB97M-V in C-PCM": 9.4}}, {"celsius": 80, "barrier_by_ωB97M-V_kJ_per_mol": 38.9, "log10_of_the_rate_per_second_with_1_mol_per_L_of_etchant": {"ωB97M-V": 7.1, "PBE0-D3(BJ)": 7.6, "r²SCAN-D4": 9.0, "LC-ωPBE-D3(BJ)": 6.0, "ωB97M-V in C-PCM": 9.9}}], "net_reaction": {"about": "That bond's reaction with the neutral reagent, between separate molecules in the continuum with no explicit water, each at 1 mol/L but for water, which is pure. The form of [OH][Ga]([OH])(<-[OH2])[O][Ga]([OH])([OH])<-[OH2] that is used has OH(Ga) and OH(Ga)(Ga) in place of the named form's O(Ga)(Ga) and OH₂(Ga), since none was found that is clearly lower by ωB97M-V. Against eight measured equilibria, ωB97M-V's net reactions are 28 kJ/mol (109%) too favourable for the four in which HF replaces a borate's OH, and 6 (47%) off on average for the rest.", "smiles": "Cl + [OH][Ga]([OH])(<-[OH2])[O][Ga]([OH])([OH])<-[OH2] >> [OH][Ga]([OH])(<-[OH2])[Cl] + [OH][Ga]([OH])([OH])<-[OH2]", "free_energy_at_25_C_kJ_per_mol": {"ωB97M-V": -27.5, "PBE0-D3(BJ)": -25.4, "r²SCAN-D4": -20.9, "LC-ωPBE-D3(BJ)": -22.4, "CCSD(T)": -29.4, "ωB97M-V in C-PCM": -16.0}, "energy_without_thermal_terms_by_ωB97M-V_kJ_per_mol": -21.0}, "starts_in_the_search": 11817, "series": ["M(OH)₂(H₂O)–OM(OH)₂(H₂O), in which what changes is the element M", "Ga(OH)₂(H₂O) bound to a metal through O, in which what changes is the group that leaves", "Ga(OH)₂(H₂O)–OGa(OH)₂(H₂O) with each etchant"], "structures_ang": {"the separate cluster": ["O 1.829 2.489 -0.461", "Ga 1.471 0.730 -0.141", "O 2.714 -0.422 0.533", "O 0.746 0.030 -1.801", "O -0.100 0.501 0.913", "Ga -1.628 -0.670 0.683", "O -3.132 0.210 1.251", "O -1.444 -2.190 1.691", "O -1.469 -0.899 -1.173", "H 2.620 2.787 0.013", "H 3.601 -0.238 0.189", "H -0.212 -0.399 -1.641", "H 0.670 0.684 -2.516", "H -3.333 0.975 0.692", "H -0.655 -2.691 1.438", "H -0.054 0.915 1.790", "H -1.624 -1.813 -1.457"], "the reactants' complex": ["O 1.133 2.135 -2.677", "Ga 0.083 1.436 -1.331", "O 0.198 2.291 0.310", "O -1.676 1.319 -1.900", "O 0.710 -0.323 -0.927", "Ga -0.226 -1.789 -0.184", "O -1.202 -2.513 -1.549", "O 0.912 -2.879 0.742", "O -1.456 -1.009 1.093", "Cl 2.493 -1.014 2.868", "O -3.351 0.234 -0.170", "O 3.187 -0.158 -0.034", "O -0.114 0.721 2.450", "H 2.055 2.228 -2.393", "H -0.194 3.177 0.312", "H -1.754 0.929 -2.783", "H 0.741 0.256 2.600", "H -1.755 -3.250 -1.251", "H 1.400 -2.368 1.422", "H 1.669 -0.298 -0.627", "H -0.975 -0.331 1.690", "H -3.761 0.951 0.336", "H -2.767 0.684 -0.851", "H 3.771 -0.833 -0.414", "H 3.063 -0.431 0.910", "H -2.235 -0.524 0.658", "H 0.050 1.359 1.701"], "saddle 1": ["O -2.005 0.529 0.902", "Ga -1.634 -0.771 -0.433", "O -3.215 -1.216 -1.232", "O -0.529 -2.123 0.164", "O -0.513 0.311 -1.533", "Ga 0.745 1.691 -0.969", "O 0.883 3.172 -2.068", "O -0.574 2.396 0.264", "O 2.015 1.195 0.300", "Cl 2.271 0.403 -2.774", "O 1.199 -0.854 1.906", "O -1.027 -0.180 3.267", "O 1.716 -2.493 -1.435", "H -1.726 0.247 1.824", "H -3.131 -2.021 -1.765", "H -1.006 -2.913 0.459", "H 1.894 -1.611 -1.820", "H 1.480 2.966 -2.802", "H -0.115 -0.167 -2.282", "H -0.902 0.589 3.844", "H 2.794 0.841 -0.157", "H 1.499 -0.093 1.343", "H 0.648 -1.399 1.298", "H -0.162 2.814 1.035", "H -0.129 -0.373 2.879", "H -1.385 1.429 0.673", "H 0.910 -2.369 -0.885"], "intermediate 1": ["O 0.984 -2.451 -1.433", "Ga -0.691 -1.732 -1.122", "O -1.248 -2.116 0.614", "O -1.876 -2.198 -2.456", "O -0.566 0.177 -1.030", "Ga -1.638 1.221 0.137", "O -0.462 1.745 1.488", "O -3.026 0.152 0.690", "O 1.596 3.185 0.518", "Cl -2.402 2.985 -0.971", "O 2.604 -1.119 0.338", "O 0.559 -0.758 2.203", "O 1.905 1.055 -1.209", "H 1.256 -2.361 -2.359", "H -1.465 -3.051 0.744", "H -2.751 -1.819 -2.288", "H 2.106 -1.672 -0.314", "H -0.925 2.184 2.218", "H -2.653 -0.742 0.831", "H 1.236 3.971 0.081", "H 0.807 2.727 0.916", "H 1.947 -0.976 1.060", "H 0.248 0.162 2.038", "H 0.376 0.529 -1.139", "H -0.099 -1.316 1.720", "H 2.295 0.352 -0.632", "H 1.884 1.865 -0.646"], "saddle 2": ["O 2.304 -1.097 1.424", "Ga 0.705 -1.684 0.706", "O 0.450 -3.486 0.966", "O 0.798 -1.439 -1.239", "O -0.727 -0.627 1.181", "Ga -2.409 0.167 -0.700", "O -1.726 -1.367 -1.541", "O -1.214 1.616 -0.737", "O -3.448 -0.085 0.806", "Cl -3.989 0.863 -2.215", "O -0.005 2.110 1.654", "O 1.305 1.105 -1.598", "O 2.605 1.479 0.821", "H 3.044 -1.682 1.204", "H -0.428 -3.767 0.668", "H 1.093 -0.490 -1.440", "H -0.195 -1.449 -1.507", "H -2.101 -1.472 -2.429", "H -1.605 2.362 -1.217", "H -0.435 0.247 1.512", "H -2.834 -0.422 1.479", "H -0.462 2.062 0.778", "H 0.946 2.011 1.434", "H 1.859 1.338 -0.818", "H 0.382 1.353 -1.324", "H 2.613 0.516 1.082", "H 3.474 1.839 1.050"], "the products' complex": ["O 2.157 -1.642 1.223", "Ga 0.461 -1.907 0.502", "O -0.008 -3.637 0.081", "O 0.594 -1.136 -1.275", "O -0.787 -1.067 1.558", "Ga -2.416 0.785 -1.126", "O -1.614 -0.410 -2.333", "O -1.053 2.000 -0.709", "O -3.088 -0.091 0.344", "Cl -4.099 1.862 -2.132", "O 2.568 0.995 1.292", "O 1.524 1.305 -1.250", "O -0.094 1.642 1.860", "H 2.841 -2.120 0.730", "H -0.333 -4.116 0.857", "H 1.059 -0.236 -1.280", "H -0.311 -0.935 -1.721", "H -2.204 -1.148 -2.549", "H -1.301 2.918 -0.891", "H -0.513 -0.145 1.765", "H -2.329 -0.525 0.802", "H 3.406 1.245 1.708", "H 2.520 -0.004 1.312", "H 0.613 1.659 -1.079", "H 1.981 1.341 -0.379", "H -0.448 1.833 0.958", "H 0.872 1.533 1.730"]}, "run_times": ["search by a learned potential (OrbMol-v2) plus a model of solvation (27 atoms): 875 s on 32 vCPUs (AMD EPYC).", "convergence of saddles, with the descents to their ends, by B3LYP-D4 in C-PCM water, in PySCF, 3 runs (27 atoms): 634 to 875 s each on 16 vCPUs (AMD EPYC).", "relaxation of the lowest candidates by B3LYP-D4 in C-PCM water, in PySCF, 3 runs (27 atoms): 445 to 556 s each on 16 vCPUs (AMD EPYC, Intel Xeon).", "search by a learned potential (OrbMol-v2) plus a model of solvation, 7 runs (10 to 27 atoms): 89 to 1,088 s each on 16 vCPUs (AMD EPYC).", "vibrations by B3LYP-D4 in C-PCM water, in PySCF, 5 runs (27 atoms): 725 to 1,116 s each on 32 vCPUs (AMD EPYC, Intel Xeon).", "def2-TZVPD single points in PySCF, in four functionals in SMD water, and in ωB97M-V also in C-PCM and a vacuum, 6 runs (27 atoms): 729 to 788 s each on 8 vCPUs (AMD EPYC, Intel Xeon).", "relaxation of the lowest candidates by B3LYP-D4 in C-PCM water, in PySCF, 2 runs (17 atoms): 190 to 328 s each on 8 vCPUs (Intel Xeon).", "vibrations by B3LYP-D4 in C-PCM water, in PySCF, 2 runs (17 atoms): 333 to 353 s each on 16 vCPUs (AMD EPYC, Intel Xeon).", "def2-TZVPD single points in PySCF, in four functionals in SMD water, and in ωB97M-V also in C-PCM and a vacuum, 6 runs (2 to 17 atoms): 9 to 477 s each on 4 vCPUs (AMD EPYC, Intel Xeon).", "relaxation of the lowest candidates by B3LYP-D4 in C-PCM water, in PySCF, 4 runs (2 to 10 atoms): 16 to 134 s each on 4 vCPUs (AMD EPYC).", "vibrations by B3LYP-D4 in C-PCM water, in PySCF, 4 runs (2 to 10 atoms): 7 to 166 s each on 4 vCPUs (AMD EPYC).", "search by a learned potential (OrbMol-v2) plus a model of solvation, 3 runs (2 to 10 atoms): 9 to 285 s each on 4 vCPUs (AMD EPYC)."]}